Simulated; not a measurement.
{"formula": "Y2CoAuC", "space_group": "P4/mmm", "property": "Bader charges", "method": {"name": "r²SCAN, with Bader's analysis of the density", "program": "our DFT code", "known_error": "In our tests on over 100 crystals, our DFT code's and VASP's mean charges of an element differed by 0.01 e in the median, and by about 0.3 e at most, in perchlorates, where our DFT code's match a calculation with all the electrons."}, "notes": ["A Bader charge is not an oxidation state: in a salt it's usually smaller, and in an alloy it also counts how the atoms share the space.", "Our own script averages the atoms' charges, and gives any maximum of the density on a bond between two like atoms of a non-metal or metalloid to those atoms.", "Electrons between the atoms, as in an electride, count as an atom's unless the density has a maximum there.", "The values leave out spin–orbit coupling.", "The remaining notes are on the crystal's structure and ground state.", "r²SCAN can give a metal moments that are too large, or that the real one lacks, and can choose the wrong order."], "structure": {"cell": {"a": 5.004, "c": 3.631}, "sites": [["Y", "2e", 0, 0.5, 0.5], ["Co", "1a", 0, 0, 0], ["Au", "1c", 0.5, 0.5, 0], ["C", "1b", 0, 0, 0.5]], "relaxed_in": "r²SCAN", "starting_structure": "a calculated one from the Open Quantum Materials Database"}, "values": {"mean_charges_e": {"Y": 1.77, "Co": -0.13, "Au": -1.69, "C": -1.71}, "mean_basin_volumes_Å3": {"Y": 14.9, "Co": 16.5, "Au": 30.8, "C": 13.8}}, "ground_state": {"method": "r²SCAN", "program": "our DFT code", "energy_above_hull_meV_per_atom": 0, "magnetic_order": "antiferromagnetic"}, "run_times": {"this_property": ["Our DFT code, r²SCAN single point with Bader charges (10 atoms, 490 k-points, spin-polarised): 20 s on 16 vCPUs (AMD EPYC)."]}}